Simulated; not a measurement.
{"property": "XPS core-level shifts at a defect", "host": "monoclinic HfO₂", "formula": "HfO2", "space_group": "P2_1/c", "defect": "Si on a site of Hf next to a vacancy of O", "symbol": "Si_Hf–v_O(+2)", "charge": 2, "series": ["Core-level shifts of Si in monoclinic HfO₂", "Core-level shifts of the host's atoms around a guest on a site of Hf next to a vacancy of O in monoclinic HfO₂"], "method": "Every value is calculated by DFT, and not measured, in the plane-wave PAW program VASP 6.6.1. The cell has 144 sites, on a lattice from r²SCAN in our DFT code, with one mean-value k-point, a cutoff of 410 eV and the PAW files Hf_sv_GW, O and Si_GW. The start is the lowest state of this charge in an earlier search of many sites, shapes and spins, in r²SCAN and HSE06. Its relaxation is in the meta-GGA r²SCAN, as a closed shell. That state's bonds, charges and core levels are used to choose at most three atoms, within 5.5 Å of the defect. On that structure, r²SCAN, the screened hybrid HSE06 and the GGA PBEsol give each one's binding energy as the difference of two total energies (ΔSCF), without and with a whole core hole. Its electron leaves the cell, the valence electrons relax, and the atoms and the other core electrons are held. The hole has no spin, and there is no spin–orbit coupling. Such an energy holds a constant of the PAW file, so only its shift is given, from a reference in the same supercell. Our own code aligns each cell with the perfect one by its far atoms' core levels, and takes out the potential of a charged defect's images, as Kumagai and Oba's point charges (Phys. Rev. B 89, 195205) in the crystal's calculated static permittivity. Bader charges are from critic2, with the smooth valence density summed in the whole density's basins, so they can differ from all-electron ones. The warm-ups start from neutral atoms' density, which in a charged cell draws a harmless warning from VASP's mixer (BRMIX).", "definitions": "A positive shift is to a higher binding energy. It's that between two peaks of one sample, with one Fermi level, in the limit of few defects. A defect that moves the Fermi level also moves all the peaks together, which isn't counted. A charged defect's own potential is counted, with no screening by free carriers or by a nearby defect of the other sign. The initial-state part is from the Kohn–Sham core level in the ground state, and the screening part is the rest, which is negative where the electrons screen the hole better than at the reference. The final state is the one that an SCF with a closed shell reached, and there are no satellites, widths or intensities. Few atoms lie beside a dilute defect, so a shift doesn't show that its peak could be seen. A small v is a vacancy.", "lab_check": "This method missed its lab check, whose mark was a mean miss of 25%. On 36 shifts of a host's atom with one or two known bonds changed, r²SCAN's mean miss was 0.63 eV, or 56% of the measured shifts' mean size (59% in HSE06 and 52% in PBEsol). Of the 34 that were measured at 0.3 eV or more, it gave 33 the right sign and 1 almost no shift, but it gave the smaller shift of Si–H in silicon the wrong sign. All are lines of O, C, Si, Ge or As, so no metal's line was checked, and none was measured at a lone defect in a bulk crystal. They are of the same bond at a surface, at an interface or in a film, where its strain, screening and charge differ. Our shift was too large in 13 of the 14 where our defect was charged (mostly O–H), and too small in 15 of the 22 where it was neutral. On 6 shifts between two forms of a guest, mostly in heavily doped or implanted samples, r²SCAN's mean miss was 2.55 eV (89%), with every sign right. Most of that miss is from two shifts in SiO₂ between forms of opposite charge, which it made about 2.5 times too large.", "known_error": "In our tests in r²SCAN, a cell about twice as large moved 35 shifts at 16 charged defects by a mean 0.02 eV (1.5% of their mean size) and at most 0.08, and 12 shifts at 6 neutral ones by a mean 0.04 eV (6%) and at most 0.15, at a deep defect in silicon. A cutoff of 600 eV with harder PAW files for the light elements moved 20 shifts by a mean 0.01 eV (0.7%). Like atoms' core levels in the perfect cells differ by up to 0.04 eV, and mostly by under 0.01, so a shift of under 0.1 eV means little. Searching 61 defects again, with three times the random moves, found a lower state at 7 of their 183 stable charges (4%).", "notes": ["In our tests on a few gas molecules, the frozen core of this PAW file for Si made Si 2p shifts about 10% larger than all-electron ΔSCF's in PySCF with bonds to F or Cl, and about 20% with bonds to O.", "In our tests on a few gas molecules, this PAW file for Hf, with its frozen core, made Hf 4f shifts from the HfO₂ molecule's line about 0.3 eV (19%) larger than all-electron ΔSCF's in PySCF."], "lines": [{"line": "Si 2p", "atom": "Si2", "which": "the defect's own Si", "neighbours_in_r²SCAN": "4 O at 1.67 to 1.70 Å", "Bader_charge_in_r²SCAN_e": 3.17, "against": "the line of Si_Hf(0) in the same crystal", "shift_eV": {"r²SCAN": 0.31, "HSE06": 0.29, "PBEsol": 0.3}, "agreement_between_methods": "The three methods agree on the sign. They span 0.02 eV, or 7% of their mean size.", "parts_in_r²SCAN_eV": {"initial_state": 0.25, "screening": 0.06}, "alignment_and_images_included_in_r²SCAN_eV": 0.32, "reference_sites_in_r²SCAN": [{"neighbours": "4 O at 1.64 to 1.73 Å", "Bader_charge_e": 3.15}]}, {"line": "O 1s", "atom": "O1", "which": "part of the defect itself, on no site of O's own or sharing one", "neighbours_in_r²SCAN": "1 Si at 1.70 Å and 2 Hf at 2.14 to 2.66 Å", "Bader_charge_in_r²SCAN_e": -1.52, "against": "the mean line of O's sites in the perfect crystal", "shift_eV": {"r²SCAN": 1.23, "HSE06": 1.21, "PBEsol": 1.11}, "agreement_between_methods": "The three methods agree on the sign. They span 0.12 eV, or 10% of their mean size.", "parts_in_r²SCAN_eV": {"initial_state": 1.09, "screening": 0.14}, "alignment_and_images_included_in_r²SCAN_eV": 0.26, "reference_sites_in_r²SCAN": [{"share": 0.5, "neighbours": "4 Hf at 2.14 to 2.25 Å", "Bader_charge_e": -1.35, "shift_from_the_mean_eV": 0.24}, {"share": 0.5, "neighbours": "3 Hf at 2.04 to 2.14 Å", "Bader_charge_e": -1.29, "shift_from_the_mean_eV": -0.24}]}, {"line": "Hf 4f", "atom": "Hf7", "which": "the Hf whose bonds the defect changes most, or one of several such, which is on or near a site of its own, 2.2 Å from the nearest part of the defect", "neighbours_in_r²SCAN": "6 O at 2.02 to 2.21 Å", "Bader_charge_in_r²SCAN_e": 2.61, "against": "the line of Hf in the perfect crystal", "shift_eV": {"r²SCAN": 0.73, "HSE06": 0.77, "PBEsol": 0.72}, "agreement_between_methods": "The three methods agree on the sign. They span 0.05 eV, or 7% of their mean size.", "parts_in_r²SCAN_eV": {"initial_state": 0.71, "screening": 0.02}, "alignment_and_images_included_in_r²SCAN_eV": 0.24, "reference_sites_in_r²SCAN": [{"neighbours": "7 O at 2.04 to 2.25 Å", "Bader_charge_e": 2.65}]}], "structure_in_r²SCAN": {"shape": "One O lies between the sites, with 1 Si at 1.70 Å, 2 Hf at 2.14 to 2.66 Å and 2 O at 2.59 to 2.61 Å. One Si lies 0.32 Å from a 7-fold site of Hf, with 4 O at 1.67 to 1.70 Å. A 3-fold site of O is empty, 1.58 Å from the O and 2.20 Å from the Si. A 4-fold site of O is empty, 1.04 Å from the O and 2.45 Å from the Si. The two empty sites are 2.53 Å apart. Those two atoms are 1.70 Å apart. The empty site of O is of kind 2 of 2, which has 3 Hf at 2.04 to 2.14 Å in the perfect crystal. The empty site of O is of kind 1 of 2, which has 4 Hf at 2.14 to 2.25 Å in the perfect crystal.", "largest_force_eV_per_Å": 0.03, "triplet_above_the_closed_shell_at_this_structure_and_k_point_eV": 4.62, "nearest_and_most_shifted_atoms": {"columns": "atom, x, y and z (Å from the defect's middle), Bader charge (e), and initial-state shift (eV; Hf 4f, O 1s and Si 2p) from its own site in the perfect crystal, or for one of the defect's own atoms from its reference", "rows": ["O1 -0.314 0.136 0.122 -1.52 +1.09", "Si2 0.570 -0.643 -1.101 +3.17 +0.25", "O3 1.824 -1.560 -0.503 -1.49 +0.96", "O4 1.421 0.656 -1.734 -1.49 +0.78", "O5 -0.264 -1.725 -2.121 -1.51 +0.68", "Hf6 -0.187 1.606 1.677 +2.63 +0.58", "Hf7 2.881 -1.128 1.294 +2.61 +0.71", "Hf8 -1.952 2.040 -1.526 +2.63 +0.34", "Hf9 -2.356 -1.145 1.254 +2.63 +0.22", "O10 -0.881 2.897 0.192 -1.36 +0.55", "O11 0.698 0.687 3.342 -1.31 +0.60", "O12 -0.970 0.624 -2.711 -1.32 -0.13", "O13 -1.724 0.438 2.554 -1.36 +0.36", "O14 -0.956 -2.378 0.371 -1.28 -0.28", "O15 1.520 -2.432 2.006 -1.29 +0.46", "O16 1.599 2.510 1.857 -1.30 +0.55", "Hf17 3.173 -3.214 -1.397 +2.67 +0.70", "O18 4.255 -2.198 0.248 -1.32 +0.82"]}, "references": {"Si_Hf(0)": "One Si lies 0.52 Å from a 7-fold site of Hf, with 4 O at 1.64 to 1.73 Å."}, "primitive_cell_Å": ["5.1136 0.0000 -0.0068", "0.0000 5.1816 0.0000", "-0.8647 0.0000 5.2237"], "supercell_matrix": [[-1, 2, -1], [1, 2, 1], [2, -1, -1]], "nearest_image_Å": 12.4}, "run_times": ["r²SCAN relaxation in VASP, with core levels and a triplet's single point, 2 runs (143 to 144 atoms): 533 to 828 s each on 16 vCPUs (AMD EPYC, Intel Xeon).", "r²SCAN relaxation of the perfect cell in VASP, with core levels and Bader charges (144 atoms): 341 s on 16 vCPUs (AMD EPYC).", "r²SCAN single point in VASP, and its Bader charges in critic2, 3 runs (143 to 144 atoms): 196 to 344 s each on 16 vCPUs (AMD EPYC, Intel Xeon).", "r²SCAN single points without a core hole and with each, in VASP, from a semilocal warm-up, 4 runs (143 to 144 atoms): 379 to 2,279 s each on 16 vCPUs (AMD EPYC).", "HSE06 single point without a core hole, in VASP, from a semilocal warm-up, 3 runs (143 to 144 atoms): 1,096 to 2,164 s each on 16 vCPUs (AMD EPYC, Intel Xeon).", "HSE06 single point with a core hole, in VASP, from a semilocal warm-up, 7 runs (143 to 144 atoms): 1,254 to 2,163 s each on 16 vCPUs (AMD EPYC, Intel Xeon).", "PBEsol single points without a core hole and with each, in VASP, from a semilocal warm-up, 4 runs (143 to 144 atoms): 199 to 549 s each on 16 vCPUs (AMD EPYC).", "PBEsol single point without a core hole, in VASP, from a semilocal warm-up (144 atoms): 222 s on 16 vCPUs (AMD EPYC)."]}